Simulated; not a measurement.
{"material": "amorphous Hf₇₀Ga₃₀ oxide", "nominal_atomic_percent": {"Ga": 10.53, "Hf": 24.56, "O": 64.91}, "how_its_cells_were_made": "The learned potential PET-MAD-S 1.6 cooled 6 melts of about 98 atoms (starting temperature 4200 to 4400 K) at 92 to 97 K/ps, with its pressure corrected to DFT's, to 45% of their starting temperature, and then to 300 K in a few ps. VASP, in r²SCAN+rVV10 without spin, then relaxed each glass's atoms and volume at 0 K. Springs kept the hot anions from pairing. So fast a quench leaves more disorder than a real glass has, and the composition may really crystallise or unmix.", "cell": "Number 2 of 6. One cell's values scatter about the glass's.", "atoms_in_the_cell": {"Ga": 10, "Hf": 24, "O": 63}, "structure": {"method": "A learned potential's quench, last relaxed in r²SCAN+rVV10 by our DFT code.", "cubic_cell_side_angstrom": 10.585, "positions_angstrom": {"Ga": [[1.28, 5.19, 6.4], [8.64, 9.15, 6.92], [0.33, 7.75, 7.35], [9.63, 7.78, 1.8], [9.7, 10.25, 1.0], [4.5, 9.07, 5.05], [8.93, 3.39, 7.8], [5.49, 5.31, 10.0], [3.27, 7.19, 0.47], [4.5, 0.64, 7.07]], "Hf": [[6.98, 6.05, 6.7], [9.56, 6.46, 4.61], [2.7, 2.45, 4.86], [8.35, 6.6, 9.53], [1.52, 1.87, 8.05], [2.84, 4.47, 2.14], [6.53, 6.86, 1.98], [5.71, 3.29, 2.79], [0.06, 0.15, 5.03], [3.66, 7.57, 7.68], [6.95, 1.14, 5.43], [3.95, 2.22, 10.45], [8.91, 3.43, 4.56], [2.05, 7.93, 3.5], [0.47, 2.4, 2.29], [6.45, 0.35, 1.52], [7.21, 0.97, 9.09], [1.74, 9.44, 9.95], [0.87, 4.63, 9.77], [4.53, 6.03, 4.74], [8.52, 3.69, 0.65], [2.82, 0.22, 2.11], [7.41, 9.05, 3.9], [4.02, 4.14, 7.68]], "O": [[0.1, 3.26, 8.26], [4.52, 3.86, 1.14], [3.58, 9.56, 3.49], [8.16, 0.34, 0.31], [9.26, 7.69, 8.15], [8.0, 5.23, 5.09], [2.11, 5.66, 0.57], [4.63, 1.3, 2.03], [3.6, 8.33, 9.66], [2.4, 8.57, 1.47], [6.37, 8.98, 1.98], [3.96, 5.8, 8.83], [6.99, 0.48, 3.4], [8.14, 7.54, 0.67], [3.12, 5.74, 6.48], [6.5, 6.5, 8.76], [6.93, 2.85, 4.36], [5.72, 7.57, 3.92], [4.93, 6.55, 0.77], [6.12, 9.81, 5.38], [1.48, 3.74, 3.46], [7.71, 9.92, 8.21], [0.24, 6.88, 2.93], [10.52, 3.12, 0.46], [4.37, 1.49, 5.39], [10.43, 9.46, 6.62], [2.41, 2.54, 1.39], [8.25, 7.14, 3.16], [7.12, 5.19, 0.46], [3.19, 6.2, 3.15], [0.85, 0.33, 9.01], [0.66, 0.51, 1.46], [7.05, 2.52, 1.48], [8.59, 2.32, 6.33], [3.59, 1.71, 8.23], [2.45, 3.38, 9.38], [8.2, 7.73, 5.69], [8.53, 10.37, 5.31], [10.4, 4.59, 5.37], [3.02, 0.31, 0.07], [0.82, 9.34, 3.98], [0.86, 5.79, 8.13], [9.64, 5.33, 10.38], [1.78, 8.33, 8.2], [0.64, 6.95, 5.69], [9.25, 3.83, 2.58], [9.9, 1.73, 3.92], [1.84, 1.17, 3.61], [5.5, 4.66, 6.34], [2.31, 3.49, 6.58], [3.99, 9.52, 6.92], [3.99, 3.79, 3.91], [8.2, 2.7, 9.37], [5.6, 0.87, 10.21], [9.09, 9.45, 2.58], [5.96, 5.22, 3.12], [1.39, 1.21, 6.14], [8.36, 5.09, 7.86], [10.55, 8.72, 0.28], [3.23, 7.72, 5.17], [5.32, 7.21, 6.44], [6.19, 1.37, 7.33], [5.21, 3.58, 9.26]]}}, "density": {"method": "The volume that VASP's r²SCAN+rVV10 gave after the learned potential's quench.", "known_error": "It was 4% from the measured density (root mean square) in 45 oxide glasses and dense films.", "g_per_cm3": 8.38}, "thermal_conductivity": {"method": "Calculated by the harmonic theory of Allen and Feldman, in r²SCAN+rVV10 without spin, by our plane-wave PAW DFT code. That relaxed the cell's atoms again at its volume, to 0.003 eV/Å, and found its force constants by perturbation theory, at 500 eV and Γ. They were interpolated to 4×4×4 wavevectors, with the long-ranged forces of the Born charges. A mode's diffusivity sums its couplings to the others by the heat flux, and we gave that sum's delta function a Gaussian's standard deviation of 1.1 meV, which is four spacings of the lower half of the modes. The modes have Bose–Einstein statistics, and the structure is frozen at every temperature. Anharmonicity, the long free paths of sound waves, any electrons' heat and a film's interfaces are left out.", "known_error": "It usually reads low, and it failed its check on films. For about 55 bulk oxide glasses at room temperature, it gave a median 0.8 of the measured value, and 0.65 to 1.1 for eight in ten. About a quarter of those were measured as diffusivities, which we multiplied by our own heat capacities. For 19 oxide and nitride films the median was 0.8 too, but that range was 0.5 to 1.6, and it predicted the changes between one laboratory's films no better than assuming none. In–Zn and In–Ga–Zn oxides read 0.45 to 0.75, and no oxide of Hf or Zr could be checked. Other temperatures are nearly unchecked, and the cold values can be much lower still, as Si₃N₄'s was at 100 K.", "at_300_k_w_per_m_k": 0.799, "along_x_y_and_z_at_300_k_w_per_m_k": [0.808, 0.773, 0.814], "by_temperature_w_per_m_k": {"100 K": 0.394, "150 K": 0.543, "200 K": 0.656, "250 K": 0.739, "300 K": 0.799, "400 K": 0.874, "500 K": 0.916, "600 K": 0.942}}, "dielectric_response": {"method": "Perturbation theory in r²SCAN+rVV10 by our DFT code, on a shifted 2×2×2 mesh, with the ions' part from the harmonic modes at Γ. One soft mode can dominate that part in a cell.", "known_error": "These weren't themselves checked against measurements. In 356 oxide cells both constants were a median 2% above those of a method in VASP, whose static constant erred by about 25% against measured oxides. That one was 1.6 to 1.8 times too high for five of nine films with much La or Zr, and only 0.4 to 0.6 of the four highest measured constants, those of Nb₂O₅, SrTa₂O₆, LaLuO₃ and a bismuth borate.", "electronic_dielectric_constant": 4.16, "static_dielectric_constant": 18.1, "mean_born_charges_e": {"Ga": 3.15, "Hf": 4.92, "O": -2.38}}, "run_times": ["r²SCAN+rVV10 relaxation, perturbation theory with a field and Allen–Feldman sums in our DFT code (97 atoms): 820 s on 16 vCPUs (AMD EPYC)."]}